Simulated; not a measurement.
{"formula": "K5NaO2Br2", "space_group": "Amm2", "property": "band gap", "method": {"name": "HSE06, without phonons or spin–orbit coupling, but for the values that name the coupling", "program": "dft", "known_error": "In our tests on 150 semiconductors to which it gave 1 to 4 eV, HSE06 missed the measured gap by 0.3 eV on average, and was up to about 1 eV too narrow in ionic ones."}, "values": {"band_gap_eV": 2.5, "gap_type": "direct", "valence_top_at": "Γ", "conduction_bottom_at": "Γ", "least_direct_gap_eV": 2.5, "band_gap_with_spin_orbit_eV": 2.5}, "structure": {"cell": {"a": 5.208, "b": 9.54, "c": 10.368}, "sites": [["K", "2a", 0, 0, 0], ["K", "4d", 0, 0.2315, 0.2644], ["K", "4e", 0.5, 0.2331, 0.5102], ["Na", "2a", 0, 0, 0.5403], ["O", "4d", 0, 0.2286, 0.5153], ["Br", "2b", 0.5, 0, 0.2378], ["Br", "2b", 0.5, 0, 0.7739]], "relaxed_in": "r²SCAN+rVV10", "starting_structure": "a calculated one, made by putting other elements into a structure from the Materials Project or the Crystallography Open Database and relaxing it with the learned potential PET-OMat"}, "ground_state": {"method": "r²SCAN+rVV10", "program": "dft", "energy_above_hull_meV_per_atom": 13, "band_gap_eV": 1.62, "magnetic_order": "none"}, "notes_on_the_results": {"notes": ["Spin–orbit coupling doesn't change the gap in r²SCAN on this structure, and so is taken not to change HSE06's."]}, "run_times": {"this_property": ["HSE06 single point with band energies (10 atoms, 54 k-points, bands at 5 k-points): 16 s on 16 vCPUs (AMD EPYC).", "r²SCAN single point, 2 runs (10 atoms): 12 s (48 k-points) and 19 s (144 k-points) on 4 vCPUs (Intel Xeon).", "r²SCAN single point with band energies, 2 runs (10 atoms, 48 k-points): 16 s (bands at 12 k-points) and 21 s (bands at 67 k-points) on 4 vCPUs (Intel Xeon).", "r²SCAN+SOC single point with band energies (10 atoms, 48 k-points, with a search for the band edges over many further k-points): 36 s on 16 vCPUs (Intel Xeon).", "Together these used 18 vCPU-minutes.", "Of these, the runs added for a study of the band edges with spin–orbit coupling (methods run: r²SCAN, r²SCAN+SOC) used 14 vCPU-minutes.", "A calculation may also rest on runs that weren't added for it."]}}